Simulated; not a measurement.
{"formula": "VOF", "space_group": "Pnma", "property": "magnetocrystalline anisotropy and orbital moments", "method": {"name": "r²SCAN with spin–orbit coupling, in the projected form, by second variation, without the spins' canting", "program": "dft", "known_error": "Our tests hardly cover such a crystal, and so don't give its error. r²SCAN has no unique form for spins that can tilt. On 60 random magnets with small cells, in the DFT code but with older PAW data and coarser k-meshes, the spin–orbit part in its multicollinear form, which we trust less, differed from the projected form's by a median of 21%, and had the other sign for 6."}, "notes": ["The anisotropy is for 0 K, and includes the dipolar energy. We haven't tested the orbital moments against measurements.", "The remaining notes are on the crystal's structure and ground state.", "In our tests on oxides, the gap in r²SCAN with a U missed measured ones by 0.5 eV on average, and was about as often too wide as too narrow.", "r²SCAN+U can choose the wrong magnetic order, or give one to a crystal that really has none."], "caution": "Some of these results are doubtful; see the notes after them.", "structure": {"cell": {"a": 7.094, "b": 3.247, "c": 5.157}, "sites": [["V", "4c", 0.1557, 0.25, 0.1347], ["O", "4c", 0.3738, 0.25, 0.3978], ["F", "4c", 0.3861, 0.25, 0.884]], "relaxed_in": "r²SCAN+U (U = 1 eV on V)", "starting_structure": "a calculated one from the Materials Project"}, "values": {"anisotropy_constant_MJ_per_m3": 0.12, "anisotropy_energy_meV_per_magnetic_atom": 0.023, "easy_axis": "b", "hard_axis": "c", "direction_is_clear_of_the_known_error": false, "spin_magnetisation_T": 0.78, "orbital_moments_μB": {"spins along b": {"V": -0.03}, "spins along a": {"V": -0.031}}}, "ground_state": {"method": "r²SCAN+U", "program": "dft", "energy_above_hull_meV_per_atom": 31, "magnetic_order": "ferromagnetic"}, "notes_on_the_results": {"notes": ["These values may be far off, even in sign, since it is an insulator whose V has 2 of one spin's d orbitals, and none of the other's, over 80% full.", "Spin–orbit coupling is added to the collinear state by second variation. In r²SCAN the spin moments within atomic spheres are V 1.59 μB. This calculation leaves out the U, so its moments and gap differ from the ground state's. Without spin–orbit coupling, and on a rough k-mesh, the gap is about 0.9 eV.", "The easiest direction comes out as b. Spins along a cost 0.0229 meV per magnetic atom more, and along c, the hardest, 0.0400. The barrier between the first two is K = 0.124 MJ/m³. K is less than semilocal functionals usually miss by in an insulator, so which direction is easier isn't settled.", "In meV per magnetic atom, the energy along a less that along b is made of +0.0170 from spin–orbit coupling in second variation and +0.0059 from the dipolar fields between the atoms (without a sample's shape). Half the change in each element's spin–orbit energy is V +0.0162, O +0.0006, F +0.0002. That splits what two elements cause together equally between them, and would add up to the first part if second order were exact.", "Orbital moments are means over a site's atoms, projected on orthogonalised (Löwdin) atomic orbitals, in second variation, and positive where parallel to the atom's spin.", "The anisotropy field 2|K|/M would be 0.396 T and the hardness 0.50, but no field, magnetic hardness or energy product is given as a value, since K's sign isn't settled.", "The dipolar part is summed over the spin density of the run without spin–orbit coupling. It leaves out each atom's field on itself, taking an atom to be all the points that lie nearest to it. With touching spheres as the atoms, it would be +0.0068 meV per magnetic atom, in place of +0.0059.", "In its projected form, r²SCAN sees the spin density only along the direction that is being tested, so a tilt of the spins away from that direction has no exchange field. Symmetry lets the spins cant when they lie along some of these directions. The projected form leaves out the energy of that canting, which can exceed the whole anisotropy, and reverse its sign. Second variation in the multicollinear form, which includes canting but can also give an ion a false anisotropy, above all one of spin ½, would make the whole energy along a less that along b +0.0229 meV per magnetic atom, in place of +0.0229.", "The finest k-mesh has 1,296 points, with a smearing of 0.05 eV. The directions are compared by their free energies at that smearing. The PAW data and the cutoff, of 627 eV, are the defaults of the DFT code.", "The remaining notes are on the crystal's structure and ground state.", "The crystal lies 31 meV per atom above another structure of this formula, one from our own calculations in space group Pmn2_1.", "The gap depends on the magnetic order: on the k-points of the final runs in r²SCAN+U, an order with opposed spins at +6.7 meV per V has a gap about 0.5 eV wider than the given order's."]}, "run_times": {"this_property": ["r²SCAN single point, 2 runs (12 atoms, spin-polarised): 11 s (108 k-points) and 12 s (162 k-points) on 4 vCPUs (Intel Xeon).", "NumPy and SciPy, dipolar sum over the spin density: 6 s on 4 vCPUs (Intel Xeon).", "r²SCAN single point with force-theorem magnetic anisotropy, continued from the converged state, 2 runs (12 atoms, 162 k-points, 1,296-point k-mesh for the non-self-consistent bands, spin-polarised): 1.9 to 2.2 min each on 4 vCPUs (Intel Xeon).", "Together these used 18 vCPU-minutes."]}}